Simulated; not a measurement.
{"material": "amorphous Hf₀.₈Nb₀.₂O₁.₈N₀.₂ on 4H-SiC", "family": "amorphous insulators on GaN and silicon carbide", "design": {"channel": "4H-SiC", "host": "Hf", "guest": "Nb", "share": 0.2, "nitrogen": 0.1}, "what": "one periodic stack of amorphous Hf₀.₈Nb₀.₂O₁.₈N₀.₂ and 4H-SiC(0001), with two interfaces", "formula": "Hf24Nb6C120H24N8O63Si120", "method": "Quenched from the melt with the learned potential PET-MAD, and partly relaxed in r²SCAN with the channel's inner planes held. The barriers use this stack's line-up, HSE06 edges for the channel, and dielectric-dependent PBE0 edges for the vibrating glass. The channel is two mirrored halves, whose backs are capped with hydrogen and face each other across a gap.", "check_against_measurements": {"summary": "Barriers for holes were compared with 18 photoemission values from three groups, mostly of simple oxides on GaN. A change of insulator within one group's values was 0.63 eV off, against 1.03 eV for predicting no change, but among the metal oxides alone it was hardly better than predicting no change. Barriers for electrons failed the same check (1.6 eV off, no better than no change), and oxynitrides, the interface's own dipole and the other properties are unchecked.", "properties": {"barrier for holes": {"bar": "missed, with an error in a change of 0.63 eV, where 0.5 was allowed and predicting no change gives 1.03", "least_change_taken_as_resolved": "0.65 eV"}}, "failed": {"barrier for electrons": "an error in a change of 1.63 eV, against a bar of 0.50 and 1.60 for predicting no change"}}, "known_limit": "Against 12 measured cases on GaN and SiC, ten of this method's conduction edges were within about 0.8 eV, as often high as low. MgO's was about 3 eV too low, and that of an oxide of Al and Ti 1.5 eV too high. So a change in the barrier for electrons between insulators was no better than predicting none.", "caveats": ["By our own rule, a cell is partly crystallised if its cations' strongest Bragg peak is over half a perfect crystal's. Glassy ones have 0.15 to 0.4 of it, and some lie between.", "The hybrid's gaps of these glasses can miss those of real films by about 2 eV either way. Silica's is 9.9 eV against a measured 8.9 (Afanas'ev and Stesmans, 2000), and MgO's barriers on GaN are 2.3 eV for holes and 0.1 for electrons, against a measured 1.2 and 2.8 (Supardan and colleagues, 2019)."], "against_photoemission": "This very pair wasn't compared. In the check's HfO₂ on 4H-SiC, the insulator's conduction edge over the channel's valence edge is 0.23 eV above one group's measured value, and the barrier for holes is 0.57 eV above one group's measured value. Nitrogen moves the valence edge, and this design may miss by another amount.", "quench_ps": 13.8, "partly_crystallised": false, "strongest_bragg_peak_of_the_cations": 0.438, "barriers_ev": {"electrons": -0.121, "holes": 1.882}, "r2scan_gap_at_one_k_point_ev": 1.837, "largest_force_left_ev_angstrom": 0.047, "structure_from_learned_potential": {"lattice_angstrom": [[9.228, 5.328, 0.0], [-9.228, 5.328, 0.0], [0.0, 0.0, 43.689]], "sites_fractional": [["Si", 0.9995, 0.503, 0.6274], ["Si", 0.1711, 0.8382, 0.6275], ["Si", 0.004, 0.0038, 0.6262], ["Si", 0.1669, 0.338, 0.6275], ["Si", 0.332, 0.6716, 0.6271], ["Si", 0.3331, 0.1729, 0.6287], ["Si", 0.499, 0.5046, 0.6253], ["Si", 0.6687, 0.8359, 0.6276], ["Si", 0.5004, 0.0051, 0.626], ["Si", 0.6677, 0.3354, 0.6281], ["Si", 0.8318, 0.6655, 0.6272], ["Si", 0.8302, 0.1691, 0.6275], ["C", 0.1658, 0.6694, 0.6126], ["C", 0.3339, 0.0067, 0.6127], ["C", 0.1683, 0.1717, 0.6131], ["C", 0.3318, 0.5041, 0.6124], ["C", 0.5013, 0.8361, 0.6134], ["C", 0.5009, 0.3362, 0.6137], ["C", 0.6678, 0.6699, 0.6127], ["C", 0.8351, 0.0023, 0.6131], ["C", 0.6663, 0.1706, 0.6122], ["C", 0.8327, 0.5003, 0.613], ["C", 0.0003, 0.8342, 0.6138], ["C", 0.9996, 0.3357, 0.6133], ["Si", 0.1664, 0.667, 0.5696], ["Si", 0.3333, 0.0016, 0.5697], ["Si", 0.1671, 0.1677, 0.5697], ["Si", 0.3325, 0.5006, 0.5694], ["Si", 0.5002, 0.8336, 0.5698], ["Si", 0.5, 0.333, 0.57], ["Si", 0.6671, 0.6675, 0.5695], ["Si", 0.8335, 0.0003, 0.5698], ["Si", 0.6667, 0.1678, 0.5695], ["Si", 0.8331, 0.4996, 0.5697], ["Si", 0.9999, 0.8331, 0.57], ["Si", 1.0, 0.3338, 0.57], ["C", 0.1667, 0.5, 0.5553], ["C", 0.3333, 0.8333, 0.5553], ["C", 0.1667, 1.0, 0.5553], ["C", 0.3333, 0.3333, 0.5553], ["C", 0.5, 0.6667, 0.5553], ["C", 0.5, 0.1667, 0.5553], ["C", 0.6667, 0.5, 0.5553], ["C", 0.8333, 0.8333, 0.5553], ["C", 0.6667, 1.0, 0.5553], ["C", 0.8333, 0.3333, 0.5553], ["C", 0.0, 0.6667, 0.5553], ["C", 0.0, 0.1667, 0.5553], ["Si", 0.1667, 0.5, 0.512], ["Si", 0.3333, 0.8333, 0.512], ["Si", 0.1667, 1.0, 0.512], ["Si", 0.3333, 0.3333, 0.512], ["Si", 0.5, 0.6667, 0.512], ["Si", 0.5, 0.1667, 0.512], ["Si", 0.6667, 0.5, 0.512], ["Si", 0.8333, 0.8333, 0.512], ["Si", 0.6667, 1.0, 0.512], ["Si", 0.8333, 0.3333, 0.512], ["Si", 0.0, 0.6667, 0.512], ["Si", 0.0, 0.1667, 0.512], ["C", 0.1667, 0.6667, 0.4976], ["C", 0.3333, 0.0, 0.4976], ["C", 0.1667, 0.1667, 0.4976], ["C", 0.3333, 0.5, 0.4976], ["C", 0.5, 0.8333, 0.4976], ["C", 0.5, 0.3333, 0.4976], ["C", 0.6667, 0.6667, 0.4976], ["C", 0.8333, 0.0, 0.4976], ["C", 0.6667, 0.1667, 0.4976], ["C", 0.8333, 0.5, 0.4976], ["C", 0.0, 0.8333, 0.4976], ["C", 0.0, 0.3333, 0.4976], ["Si", 0.1667, 0.6667, 0.4543], ["Si", 0.3333, 0.0, 0.4543], ["Si", 0.1667, 0.1667, 0.4543], ["Si", 0.3333, 0.5, 0.4543], ["Si", 0.5, 0.8333, 0.4543], ["Si", 0.5, 0.3333, 0.4543], ["Si", 0.6667, 0.6667, 0.4543], ["Si", 0.8333, 0.0, 0.4543], ["Si", 0.6667, 0.1667, 0.4543], ["Si", 0.8333, 0.5, 0.4543], ["Si", 0.0, 0.8333, 0.4543], ["Si", 0.0, 0.3333, 0.4543], ["C", 1.0, 0.5, 0.4401], ["C", 0.1667, 0.8333, 0.4401], ["C", 0.0, 0.0, 0.4401], ["C", 0.1667, 0.3333, 0.4401], ["C", 0.3333, 0.6667, 0.4401], ["C", 0.3333, 0.1667, 0.4401], ["C", 0.5, 0.5, 0.4401], ["C", 0.6667, 0.8333, 0.4401], ["C", 0.5, 1.0, 0.4401], ["C", 0.6667, 0.3333, 0.4401], ["C", 0.8333, 0.6667, 0.4401], ["C", 0.8333, 0.1667, 0.4401], ["Si", 1.0, 0.5, 0.3967], ["Si", 0.1667, 0.8333, 0.3967], ["Si", 0.0, 0.0, 0.3967], ["Si", 0.1667, 0.3333, 0.3967], ["Si", 0.3333, 0.6667, 0.3967], ["Si", 0.3333, 0.1667, 0.3967], ["Si", 0.5, 0.5, 0.3967], ["Si", 0.6667, 0.8333, 0.3967], ["Si", 0.5, 1.0, 0.3967], ["Si", 0.6667, 0.3333, 0.3967], ["Si", 0.8333, 0.6667, 0.3967], ["Si", 0.8333, 0.1667, 0.3967], ["C", 0.1667, 0.6667, 0.3823], ["C", 0.3333, 0.0, 0.3823], ["C", 0.1667, 0.1667, 0.3823], ["C", 0.3333, 0.5, 0.3823], ["C", 0.5, 0.8333, 0.3823], ["C", 0.5, 0.3333, 0.3823], ["C", 0.6667, 0.6667, 0.3823], ["C", 0.8333, 0.0, 0.3823], ["C", 0.6667, 0.1667, 0.3823], ["C", 0.8333, 0.5, 0.3823], ["C", 0.0, 0.8333, 0.3823], ["C", 0.0, 0.3333, 0.3823], ["H", 0.1667, 0.6667, 0.3578], ["H", 0.3333, 0.0, 0.3578], ["H", 0.1667, 0.1667, 0.3578], ["H", 0.3333, 0.5, 0.3578], ["H", 0.5, 0.8333, 0.3578], ["H", 0.5, 0.3333, 0.3578], ["H", 0.6667, 0.6667, 0.3578], ["H", 0.8333, 0.0, 0.3578], ["H", 0.6667, 0.1667, 0.3578], ["H", 0.8333, 0.5, 0.3578], ["H", 0.0, 0.8333, 0.3578], ["H", 0.0, 0.3333, 0.3578], ["Si", 0.9964, 0.4979, 0.9982], ["Si", 0.1691, 0.8356, 0.9995], ["Si", 0.9983, 0.9983, 0.0001], ["Si", 0.1664, 0.3329, 0.9998], ["Si", 0.3333, 0.6692, 0.9987], ["Si", 0.3328, 0.1678, 0.9994], ["Si", 0.4992, 0.4982, 0.0007], ["Si", 0.6662, 0.83, 0.9987], ["Si", 0.5029, 0.0015, 0.0], ["Si", 0.6647, 0.3319, 0.0001], ["Si", 0.8316, 0.6645, 0.9992], ["Si", 0.833, 0.1671, 0.0009], ["C", 0.1647, 0.6661, 0.0128], ["C", 0.3347, 0.0017, 0.0139], ["C", 0.1657, 0.1662, 0.0143], ["C", 0.3323, 0.5011, 0.0134], ["C", 0.5008, 0.8331, 0.0138], ["C", 0.4984, 0.3318, 0.0145], ["C", 0.6657, 0.6647, 0.0143], ["C", 0.8319, 0.9987, 0.014], ["C", 0.667, 0.1667, 0.0147], ["C", 0.8324, 0.4992, 0.014], ["C", 0.0005, 0.8323, 0.0137], ["C", 0.001, 0.3344, 0.0141], ["Si", 0.166, 0.6665, 0.0569], ["Si", 0.3335, 0.0004, 0.0574], ["Si", 0.1665, 0.1666, 0.0575], ["Si", 0.3331, 0.5005, 0.0572], ["Si", 0.5003, 0.8332, 0.0572], ["Si", 0.4997, 0.3329, 0.0576], ["Si", 0.6665, 0.6663, 0.0574], ["Si", 0.8329, 0.9996, 0.0574], ["Si", 0.6666, 0.1666, 0.0577], ["Si", 0.8333, 0.5, 0.0573], ["Si", 0.0002, 0.833, 0.0573], ["Si", 0.0004, 0.3338, 0.0574], ["C", 0.1667, 0.5, 0.0719], ["C", 0.3333, 0.8333, 0.0719], ["C", 0.1667, 1.0, 0.0719], ["C", 0.3333, 0.3333, 0.0719], ["C", 0.5, 0.6667, 0.0719], ["C", 0.5, 0.1667, 0.0719], ["C", 0.6667, 0.5, 0.0719], ["C", 0.8333, 0.8333, 0.0719], ["C", 0.6667, 1.0, 0.0719], ["C", 0.8333, 0.3333, 0.0719], ["C", 0.0, 0.6667, 0.0719], ["C", 0.0, 0.1667, 0.0719], ["Si", 0.1667, 0.5, 0.1153], ["Si", 0.3333, 0.8333, 0.1153], ["Si", 0.1667, 1.0, 0.1153], ["Si", 0.3333, 0.3333, 0.1153], ["Si", 0.5, 0.6667, 0.1153], ["Si", 0.5, 0.1667, 0.1153], ["Si", 0.6667, 0.5, 0.1153], ["Si", 0.8333, 0.8333, 0.1153], ["Si", 0.6667, 1.0, 0.1153], ["Si", 0.8333, 0.3333, 0.1153], ["Si", 0.0, 0.6667, 0.1153], ["Si", 0.0, 0.1667, 0.1153], ["C", 0.1667, 0.6667, 0.1297], ["C", 0.3333, 0.0, 0.1297], ["C", 0.1667, 0.1667, 0.1297], ["C", 0.3333, 0.5, 0.1297], ["C", 0.5, 0.8333, 0.1297], ["C", 0.5, 0.3333, 0.1297], ["C", 0.6667, 0.6667, 0.1297], ["C", 0.8333, 0.0, 0.1297], ["C", 0.6667, 0.1667, 0.1297], ["C", 0.8333, 0.5, 0.1297], ["C", 0.0, 0.8333, 0.1297], ["C", 0.0, 0.3333, 0.1297], ["Si", 0.1667, 0.6667, 0.1729], ["Si", 0.3333, 0.0, 0.1729], ["Si", 0.1667, 0.1667, 0.1729], ["Si", 0.3333, 0.5, 0.1729], ["Si", 0.5, 0.8333, 0.1729], ["Si", 0.5, 0.3333, 0.1729], ["Si", 0.6667, 0.6667, 0.1729], ["Si", 0.8333, 0.0, 0.1729], ["Si", 0.6667, 0.1667, 0.1729], ["Si", 0.8333, 0.5, 0.1729], ["Si", 0.0, 0.8333, 0.1729], ["Si", 0.0, 0.3333, 0.1729], ["C", 1.0, 0.5, 0.1872], ["C", 0.1667, 0.8333, 0.1872], ["C", 0.0, 0.0, 0.1872], ["C", 0.1667, 0.3333, 0.1872], ["C", 0.3333, 0.6667, 0.1872], ["C", 0.3333, 0.1667, 0.1872], ["C", 0.5, 0.5, 0.1872], ["C", 0.6667, 0.8333, 0.1872], ["C", 0.5, 1.0, 0.1872], ["C", 0.6667, 0.3333, 0.1872], ["C", 0.8333, 0.6667, 0.1872], ["C", 0.8333, 0.1667, 0.1872], ["Si", 1.0, 0.5, 0.2305], ["Si", 0.1667, 0.8333, 0.2305], ["Si", 0.0, 0.0, 0.2305], ["Si", 0.1667, 0.3333, 0.2305], ["Si", 0.3333, 0.6667, 0.2305], ["Si", 0.3333, 0.1667, 0.2305], ["Si", 0.5, 0.5, 0.2305], ["Si", 0.6667, 0.8333, 0.2305], ["Si", 0.5, 1.0, 0.2305], ["Si", 0.6667, 0.3333, 0.2305], ["Si", 0.8333, 0.6667, 0.2305], ["Si", 0.8333, 0.1667, 0.2305], ["C", 0.1667, 0.6667, 0.245], ["C", 0.3333, 0.0, 0.245], ["C", 0.1667, 0.1667, 0.245], ["C", 0.3333, 0.5, 0.245], ["C", 0.5, 0.8333, 0.245], ["C", 0.5, 0.3333, 0.245], ["C", 0.6667, 0.6667, 0.245], ["C", 0.8333, 0.0, 0.245], ["C", 0.6667, 0.1667, 0.245], ["C", 0.8333, 0.5, 0.245], ["C", 0.0, 0.8333, 0.245], ["C", 0.0, 0.3333, 0.245], ["H", 0.1667, 0.6667, 0.2695], ["H", 0.3333, 0.0, 0.2695], ["H", 0.1667, 0.1667, 0.2695], ["H", 0.3333, 0.5, 0.2695], ["H", 0.5, 0.8333, 0.2695], ["H", 0.5, 0.3333, 0.2695], ["H", 0.6667, 0.6667, 0.2695], ["H", 0.8333, 0.0, 0.2695], ["H", 0.6667, 0.1667, 0.2695], ["H", 0.8333, 0.5, 0.2695], ["H", 0.0, 0.8333, 0.2695], ["H", 0.0, 0.3333, 0.2695], ["O", 0.0036, 0.5059, 0.6653], ["O", 0.6698, 0.6647, 0.8959], ["N", 0.2732, 0.982, 0.8461], ["Hf", 0.799, 0.79, 0.9312], ["Nb", 0.7761, 0.5171, 0.6993], ["Hf", 0.8551, 0.0227, 0.6892], ["O", 0.8056, 0.5498, 0.841], ["O", 0.2301, 0.7076, 0.8945], ["O", 0.3465, 0.4986, 0.9114], ["O", 0.4454, 0.7735, 0.8401], ["O", 0.1062, 0.6653, 0.8378], ["N", 0.1721, 0.9266, 0.7201], ["O", 0.809, 0.4851, 0.9023], ["O", 0.1747, 0.174, 0.9143], ["N", 0.6092, 0.5125, 0.7152], ["O", 0.3118, 0.484, 0.8512], ["Hf", 0.6547, 0.1605, 0.6962], ["Hf", 0.1295, 0.8116, 0.8733], ["O", 0.9785, 0.4826, 0.9608], ["O", 0.3329, 0.6866, 0.9613], ["O", 0.922, 0.6435, 0.7241], ["Hf", 0.2447, 0.5481, 0.759], ["O", 0.828, 0.6683, 0.962], ["Hf", 0.5259, 0.7306, 0.7988], ["O", 0.5163, 0.8548, 0.9022], ["Hf", 0.7281, 0.1114, 0.815], ["Nb", 0.4162, 0.4039, 0.7005], ["O", 0.4643, 0.0814, 0.7156], ["Hf", 0.1628, 0.5067, 0.6902], ["O", 0.7937, 0.3158, 0.7993], ["Nb", 0.1701, 0.0776, 0.7018], ["O", 0.3235, 0.1892, 0.6668], ["O", 0.8966, 0.2496, 0.9067], ["O", 0.1669, 0.324, 0.9614], ["Hf", 0.3865, 0.4004, 0.8234], ["O", 0.9763, 0.899, 0.7768], ["Nb", 0.3577, 0.3553, 0.9325], ["O", 0.234, 0.9124, 0.7859], ["O", 0.2268, 0.2085, 0.8102], ["Hf", 0.8193, 0.7249, 0.8143], ["O", 0.3074, 0.2379, 0.7251], ["O", 0.6723, 0.336, 0.6666], ["Hf", 0.4514, 0.1427, 0.8744], ["O", 0.55, 0.0802, 0.8417], ["O", 0.4906, 0.509, 0.6623], ["Hf", 0.3415, 0.8867, 0.698], ["Hf", 0.8882, 0.2997, 0.7545], ["O", 0.6829, 0.837, 0.6654], ["O", 0.0553, 0.469, 0.7832], ["Hf", 0.6632, 0.4936, 0.8784], ["O", 0.0686, 0.3927, 0.7294], ["O", 0.6631, 0.3249, 0.963], ["O", 0.4993, 0.0128, 0.6631], ["O", 0.5079, 0.8574, 0.7094], ["Hf", 0.3732, 0.6531, 0.88], ["O", 0.2044, 0.6877, 0.7273], ["O", 0.6734, 0.8198, 0.9616], ["O", 0.5969, 0.6018, 0.8219], ["O", 0.7722, 0.348, 0.7228], ["O", 0.8365, 0.9855, 0.9124], ["O", 0.0164, 0.014, 0.6646], ["O", 0.7784, 0.1034, 0.7266], ["N", 0.8129, 0.1604, 0.6659], ["Hf", 0.8259, 0.9453, 0.7593], ["Hf", 0.3763, 0.8961, 0.8167], ["O", 0.7939, 0.8462, 0.7172], ["O", 0.1893, 0.8547, 0.9609], ["O", 0.8061, 0.0781, 0.8518], ["Hf", 0.8136, 0.3545, 0.9334], ["O", 0.4842, 0.4796, 0.963], ["O", 0.5025, 0.3266, 0.8484], ["O", 0.3204, 0.674, 0.6648], ["Hf", 0.712, 0.0495, 0.891], ["Hf", 0.9906, 0.1699, 0.9347], ["O", 0.3779, 0.5084, 0.7848], ["O", 0.8411, 0.1785, 0.9631], ["O", 0.9846, 0.8536, 0.8408], ["O", 0.1743, 0.3529, 0.6655], ["O", 0.8795, 0.138, 0.7807], ["Nb", 0.1434, 0.9856, 0.9339], ["O", 0.8196, 0.6427, 0.6644], ["O", 0.6232, 0.1742, 0.9001], ["O", 0.5616, 0.9576, 0.792], ["Hf", 0.368, 0.8495, 0.9344], ["O", 0.0181, 0.0892, 0.7217], ["N", 0.9983, 0.993, 0.9601], ["Nb", 0.9458, 0.5248, 0.8141], ["O", 0.324, 0.1729, 0.9615], ["O", 0.1928, 0.8531, 0.6641], ["Hf", 0.1422, 0.0007, 0.8121], ["O", 0.5021, 0.9987, 0.9624], ["O", 0.3295, 0.7239, 0.7848], ["Hf", 0.5772, 0.7246, 0.7093], ["O", 0.3084, 0.9835, 0.9064], ["N", 0.0116, 0.845, 0.9072], ["O", 0.6096, 0.7615, 0.7561], ["O", 0.4821, 0.3292, 0.9047], ["N", 0.3572, 0.5323, 0.7167], ["Hf", 0.0886, 0.7711, 0.752], ["N", 0.9216, 0.6382, 0.7866], ["O", 0.7497, 0.8703, 0.8045]]}, "structure_after_r2scan": {"lattice_angstrom": [[9.228, 5.328, 0.0], [-9.228, 5.328, 0.0], [0.0, 0.0, 43.689]], "sites_fractional": [["Si", 1.0, 0.5026, 0.628], ["Si", 0.172, 0.8408, 0.6286], ["Si", 0.004, 0.0026, 0.626], ["Si", 0.1671, 0.3368, 0.6272], ["Si", 0.3313, 0.6701, 0.6276], ["Si", 0.334, 0.1728, 0.6285], ["Si", 0.5002, 0.5068, 0.6266], ["Si", 0.6687, 0.8355, 0.6273], ["Si", 0.5013, 0.0032, 0.6263], ["Si", 0.6683, 0.3347, 0.628], ["Si", 0.8317, 0.6645, 0.6275], ["Si", 0.8319, 0.168, 0.6276], ["C", 0.166, 0.6707, 0.6135], ["C", 0.3354, 0.0065, 0.6131], ["C", 0.1685, 0.1706, 0.6129], ["C", 0.3326, 0.5037, 0.6128], ["C", 0.5005, 0.8346, 0.6135], ["C", 0.5017, 0.3378, 0.6143], ["C", 0.6683, 0.6696, 0.6128], ["C", 0.8354, 0.0016, 0.6129], ["C", 0.6666, 0.1694, 0.6125], ["C", 0.8335, 0.5001, 0.6132], ["C", 0.0007, 0.8333, 0.6141], ["C", 0.0003, 0.336, 0.6134], ["Si", 0.1663, 0.6674, 0.5701], ["Si", 0.3336, 0.0015, 0.5699], ["Si", 0.1671, 0.1675, 0.5696], ["Si", 0.3328, 0.5008, 0.5696], ["Si", 0.4999, 0.833, 0.5698], ["Si", 0.5002, 0.3336, 0.5702], ["Si", 0.6671, 0.6673, 0.5696], ["Si", 0.8336, 0.0001, 0.5697], ["Si", 0.6666, 0.1674, 0.5696], ["Si", 0.8334, 0.4996, 0.5698], ["Si", 0.0, 0.8327, 0.5701], ["Si", 1.0, 0.3338, 0.57], ["C", 0.1667, 0.5, 0.5553], ["C", 0.3333, 0.8333, 0.5553], ["C", 0.1667, 1.0, 0.5553], ["C", 0.3333, 0.3333, 0.5553], ["C", 0.5, 0.6667, 0.5553], ["C", 0.5, 0.1667, 0.5553], ["C", 0.6667, 0.5, 0.5553], ["C", 0.8333, 0.8333, 0.5553], ["C", 0.6667, 1.0, 0.5553], ["C", 0.8333, 0.3333, 0.5553], ["C", 0.0, 0.6667, 0.5553], ["C", 0.0, 0.1667, 0.5553], ["Si", 0.1667, 0.5, 0.512], ["Si", 0.3333, 0.8333, 0.512], ["Si", 0.1667, 1.0, 0.512], ["Si", 0.3333, 0.3333, 0.512], ["Si", 0.5, 0.6667, 0.512], ["Si", 0.5, 0.1667, 0.512], ["Si", 0.6667, 0.5, 0.512], ["Si", 0.8333, 0.8333, 0.512], ["Si", 0.6667, 1.0, 0.512], ["Si", 0.8333, 0.3333, 0.512], ["Si", 0.0, 0.6667, 0.512], ["Si", 0.0, 0.1667, 0.512], ["C", 0.1667, 0.6667, 0.4976], ["C", 0.3333, 0.0, 0.4976], ["C", 0.1667, 0.1667, 0.4976], ["C", 0.3333, 0.5, 0.4976], ["C", 0.5, 0.8333, 0.4976], ["C", 0.5, 0.3333, 0.4976], ["C", 0.6667, 0.6667, 0.4976], ["C", 0.8333, 0.0, 0.4976], ["C", 0.6667, 0.1667, 0.4976], ["C", 0.8333, 0.5, 0.4976], ["C", 0.0, 0.8333, 0.4976], ["C", 0.0, 0.3333, 0.4976], ["Si", 0.1667, 0.6667, 0.4543], ["Si", 0.3333, 0.0, 0.4543], ["Si", 0.1667, 0.1667, 0.4543], ["Si", 0.3333, 0.5, 0.4543], ["Si", 0.5, 0.8333, 0.4543], ["Si", 0.5, 0.3333, 0.4543], ["Si", 0.6667, 0.6667, 0.4543], ["Si", 0.8333, 0.0, 0.4543], ["Si", 0.6667, 0.1667, 0.4543], ["Si", 0.8333, 0.5, 0.4543], ["Si", 0.0, 0.8333, 0.4543], ["Si", 0.0, 0.3333, 0.4543], ["C", 1.0, 0.5, 0.4401], ["C", 0.1667, 0.8333, 0.4401], ["C", 0.0, 0.0, 0.4401], ["C", 0.1667, 0.3333, 0.4401], ["C", 0.3333, 0.6667, 0.4401], ["C", 0.3333, 0.1667, 0.4401], ["C", 0.5, 0.5, 0.4401], ["C", 0.6667, 0.8333, 0.4401], ["C", 0.5, 1.0, 0.4401], ["C", 0.6667, 0.3333, 0.4401], ["C", 0.8333, 0.6667, 0.4401], ["C", 0.8333, 0.1667, 0.4401], ["Si", 1.0, 0.5, 0.3967], ["Si", 0.1667, 0.8333, 0.3967], ["Si", 0.0, 0.0, 0.3967], ["Si", 0.1667, 0.3333, 0.3967], ["Si", 0.3333, 0.6667, 0.3967], ["Si", 0.3333, 0.1667, 0.3967], ["Si", 0.5, 0.5, 0.3967], ["Si", 0.6667, 0.8333, 0.3967], ["Si", 0.5, 1.0, 0.3967], ["Si", 0.6667, 0.3333, 0.3967], ["Si", 0.8333, 0.6667, 0.3967], ["Si", 0.8333, 0.1667, 0.3967], ["C", 0.1667, 0.6667, 0.3823], ["C", 0.3333, 0.0, 0.3823], ["C", 0.1667, 0.1667, 0.3823], ["C", 0.3333, 0.5, 0.3823], ["C", 0.5, 0.8333, 0.3823], ["C", 0.5, 0.3333, 0.3823], ["C", 0.6667, 0.6667, 0.3823], ["C", 0.8333, 0.0, 0.3823], ["C", 0.6667, 0.1667, 0.3823], ["C", 0.8333, 0.5, 0.3823], ["C", 0.0, 0.8333, 0.3823], ["C", 0.0, 0.3333, 0.3823], ["H", 0.1667, 0.6667, 0.3578], ["H", 0.3333, 0.0, 0.3578], ["H", 0.1667, 0.1667, 0.3578], ["H", 0.3333, 0.5, 0.3578], ["H", 0.5, 0.8333, 0.3578], ["H", 0.5, 0.3333, 0.3578], ["H", 0.6667, 0.6667, 0.3578], ["H", 0.8333, 0.0, 0.3578], ["H", 0.6667, 0.1667, 0.3578], ["H", 0.8333, 0.5, 0.3578], ["H", 0.0, 0.8333, 0.3578], ["H", 0.0, 0.3333, 0.3578], ["Si", 0.9948, 0.4948, 0.9983], ["Si", 0.169, 0.8323, 0.9998], ["Si", 0.9975, 0.9946, 0.9999], ["Si", 0.1651, 0.3293, 1.0], ["Si", 0.333, 0.6663, 0.9991], ["Si", 0.3319, 0.1642, 0.9999], ["Si", 0.4981, 0.4946, 0.0007], ["Si", 0.6654, 0.8275, 0.9991], ["Si", 0.5021, 0.9987, 0.0003], ["Si", 0.6641, 0.3291, 0.0005], ["Si", 0.8304, 0.6618, 0.9993], ["Si", 0.8327, 0.1645, 0.0007], ["C", 0.164, 0.663, 0.0129], ["C", 0.3342, 0.9989, 0.0141], ["C", 0.1647, 0.1629, 0.0143], ["C", 0.3317, 0.4982, 0.0133], ["C", 0.5004, 0.8307, 0.014], ["C", 0.4979, 0.3292, 0.0147], ["C", 0.6645, 0.662, 0.0143], ["C", 0.8316, 0.9963, 0.0139], ["C", 0.6668, 0.1643, 0.0147], ["C", 0.8315, 0.4972, 0.0141], ["C", 0.9999, 0.8293, 0.0136], ["C", 0.0002, 0.3319, 0.0141], ["Si", 0.1657, 0.6658, 0.0569], ["Si", 0.3335, 0.0, 0.0575], ["Si", 0.166, 0.1658, 0.0575], ["Si", 0.3329, 0.4999, 0.0572], ["Si", 0.5003, 0.8328, 0.0573], ["Si", 0.4996, 0.3325, 0.0577], ["Si", 0.6661, 0.6656, 0.0574], ["Si", 0.8329, 0.9992, 0.0573], ["Si", 0.6667, 0.1661, 0.0577], ["Si", 0.8332, 0.4997, 0.0573], ["Si", 0.0001, 0.8325, 0.0572], ["Si", 0.0002, 0.3334, 0.0574], ["C", 0.1667, 0.5, 0.0719], ["C", 0.3333, 0.8333, 0.0719], ["C", 0.1667, 1.0, 0.0719], ["C", 0.3333, 0.3333, 0.0719], ["C", 0.5, 0.6667, 0.0719], ["C", 0.5, 0.1667, 0.0719], ["C", 0.6667, 0.5, 0.0719], ["C", 0.8333, 0.8333, 0.0719], ["C", 0.6667, 1.0, 0.0719], ["C", 0.8333, 0.3333, 0.0719], ["C", 0.0, 0.6667, 0.0719], ["C", 0.0, 0.1667, 0.0719], ["Si", 0.1667, 0.5, 0.1153], ["Si", 0.3333, 0.8333, 0.1153], ["Si", 0.1667, 1.0, 0.1153], ["Si", 0.3333, 0.3333, 0.1153], ["Si", 0.5, 0.6667, 0.1153], ["Si", 0.5, 0.1667, 0.1153], ["Si", 0.6667, 0.5, 0.1153], ["Si", 0.8333, 0.8333, 0.1153], ["Si", 0.6667, 1.0, 0.1153], ["Si", 0.8333, 0.3333, 0.1153], ["Si", 0.0, 0.6667, 0.1153], ["Si", 0.0, 0.1667, 0.1153], ["C", 0.1667, 0.6667, 0.1297], ["C", 0.3333, 0.0, 0.1297], ["C", 0.1667, 0.1667, 0.1297], ["C", 0.3333, 0.5, 0.1297], ["C", 0.5, 0.8333, 0.1297], ["C", 0.5, 0.3333, 0.1297], ["C", 0.6667, 0.6667, 0.1297], ["C", 0.8333, 0.0, 0.1297], ["C", 0.6667, 0.1667, 0.1297], ["C", 0.8333, 0.5, 0.1297], ["C", 0.0, 0.8333, 0.1297], ["C", 0.0, 0.3333, 0.1297], ["Si", 0.1667, 0.6667, 0.1729], ["Si", 0.3333, 0.0, 0.1729], ["Si", 0.1667, 0.1667, 0.1729], ["Si", 0.3333, 0.5, 0.1729], ["Si", 0.5, 0.8333, 0.1729], ["Si", 0.5, 0.3333, 0.1729], ["Si", 0.6667, 0.6667, 0.1729], ["Si", 0.8333, 0.0, 0.1729], ["Si", 0.6667, 0.1667, 0.1729], ["Si", 0.8333, 0.5, 0.1729], ["Si", 0.0, 0.8333, 0.1729], ["Si", 0.0, 0.3333, 0.1729], ["C", 1.0, 0.5, 0.1872], ["C", 0.1667, 0.8333, 0.1872], ["C", 0.0, 0.0, 0.1872], ["C", 0.1667, 0.3333, 0.1872], ["C", 0.3333, 0.6667, 0.1872], ["C", 0.3333, 0.1667, 0.1872], ["C", 0.5, 0.5, 0.1872], ["C", 0.6667, 0.8333, 0.1872], ["C", 0.5, 1.0, 0.1872], ["C", 0.6667, 0.3333, 0.1872], ["C", 0.8333, 0.6667, 0.1872], ["C", 0.8333, 0.1667, 0.1872], ["Si", 1.0, 0.5, 0.2305], ["Si", 0.1667, 0.8333, 0.2305], ["Si", 0.0, 0.0, 0.2305], ["Si", 0.1667, 0.3333, 0.2305], ["Si", 0.3333, 0.6667, 0.2305], ["Si", 0.3333, 0.1667, 0.2305], ["Si", 0.5, 0.5, 0.2305], ["Si", 0.6667, 0.8333, 0.2305], ["Si", 0.5, 1.0, 0.2305], ["Si", 0.6667, 0.3333, 0.2305], ["Si", 0.8333, 0.6667, 0.2305], ["Si", 0.8333, 0.1667, 0.2305], ["C", 0.1667, 0.6667, 0.245], ["C", 0.3333, 0.0, 0.245], ["C", 0.1667, 0.1667, 0.245], ["C", 0.3333, 0.5, 0.245], ["C", 0.5, 0.8333, 0.245], ["C", 0.5, 0.3333, 0.245], ["C", 0.6667, 0.6667, 0.245], ["C", 0.8333, 0.0, 0.245], ["C", 0.6667, 0.1667, 0.245], ["C", 0.8333, 0.5, 0.245], ["C", 0.0, 0.8333, 0.245], ["C", 0.0, 0.3333, 0.245], ["H", 0.1667, 0.6667, 0.2695], ["H", 0.3333, 0.0, 0.2695], ["H", 0.1667, 0.1667, 0.2695], ["H", 0.3333, 0.5, 0.2695], ["H", 0.5, 0.8333, 0.2695], ["H", 0.5, 0.3333, 0.2695], ["H", 0.6667, 0.6667, 0.2695], ["H", 0.8333, 0.0, 0.2695], ["H", 0.6667, 0.1667, 0.2695], ["H", 0.8333, 0.5, 0.2695], ["H", 0.0, 0.8333, 0.2695], ["H", 0.0, 0.3333, 0.2695], ["O", 0.0033, 0.5032, 0.6662], ["O", 0.6411, 0.6537, 0.8953], ["N", 0.2866, 0.9633, 0.8468], ["Hf", 0.7929, 0.7843, 0.9313], ["Nb", 0.7825, 0.5135, 0.6995], ["Hf", 0.8566, 0.015, 0.6893], ["O", 0.8183, 0.5381, 0.8425], ["O", 0.2552, 0.7034, 0.894], ["O", 0.3289, 0.4805, 0.914], ["O", 0.4514, 0.7407, 0.8407], ["O", 0.1187, 0.649, 0.838], ["N", 0.1883, 0.9174, 0.7231], ["O", 0.7931, 0.4814, 0.9042], ["O", 0.1716, 0.1625, 0.9146], ["N", 0.6081, 0.4911, 0.7149], ["O", 0.3716, 0.4698, 0.8562], ["Hf", 0.6646, 0.1626, 0.6953], ["Hf", 0.1395, 0.794, 0.8748], ["O", 0.9733, 0.4771, 0.961], ["O", 0.3355, 0.6829, 0.9617], ["O", 0.921, 0.6445, 0.7251], ["Hf", 0.2462, 0.5213, 0.7599], ["O", 0.8234, 0.665, 0.9621], ["Hf", 0.5349, 0.7091, 0.7978], ["O", 0.5332, 0.8546, 0.904], ["Hf", 0.7409, 0.0837, 0.815], ["Nb", 0.4125, 0.3851, 0.7], ["O", 0.4787, 0.0675, 0.7172], ["Hf", 0.1606, 0.497, 0.6912], ["O", 0.7987, 0.2892, 0.8008], ["Nb", 0.1708, 0.0514, 0.7009], ["O", 0.3273, 0.1879, 0.6667], ["O", 0.8998, 0.2485, 0.9062], ["O", 0.1633, 0.3146, 0.9619], ["Hf", 0.4076, 0.3804, 0.8228], ["O", 0.9798, 0.8732, 0.7777], ["Nb", 0.3546, 0.3414, 0.9331], ["O", 0.2377, 0.885, 0.7874], ["O", 0.2381, 0.1893, 0.8127], ["Hf", 0.8337, 0.7103, 0.8135], ["O", 0.3049, 0.2177, 0.724], ["O", 0.6748, 0.3326, 0.6666], ["Hf", 0.4624, 0.1276, 0.875], ["O", 0.5705, 0.0486, 0.8486], ["O", 0.496, 0.5204, 0.6639], ["Hf", 0.3514, 0.8773, 0.6987], ["Hf", 0.8886, 0.2829, 0.755], ["O", 0.6809, 0.8372, 0.6652], ["O", 0.0594, 0.4424, 0.7846], ["Hf", 0.6536, 0.4852, 0.8777], ["O", 0.0677, 0.3732, 0.7295], ["O", 0.6613, 0.3203, 0.9635], ["O", 0.5035, 0.0049, 0.6637], ["O", 0.4975, 0.8256, 0.7123], ["Hf", 0.4144, 0.6465, 0.8835], ["O", 0.2004, 0.6649, 0.7278], ["O", 0.6725, 0.8161, 0.9618], ["O", 0.6136, 0.5833, 0.8199], ["O", 0.7828, 0.3452, 0.723], ["O", 0.8363, 0.9799, 0.9119], ["O", 0.016, 0.0091, 0.6642], ["O", 0.7799, 0.0944, 0.7252], ["N", 0.8193, 0.1569, 0.666], ["Hf", 0.8347, 0.9217, 0.7582], ["Hf", 0.3755, 0.8595, 0.8186], ["O", 0.7909, 0.8309, 0.7151], ["O", 0.1886, 0.8484, 0.9613], ["O", 0.8353, 0.0804, 0.8518], ["Hf", 0.8082, 0.3468, 0.9336], ["O", 0.4825, 0.4711, 0.963], ["O", 0.5249, 0.3064, 0.8473], ["O", 0.3167, 0.6704, 0.6656], ["Hf", 0.7194, 0.0509, 0.8889], ["Hf", 0.9907, 0.1647, 0.934], ["O", 0.3824, 0.4858, 0.7858], ["O", 0.8418, 0.1734, 0.9629], ["O", 0.9955, 0.8363, 0.8411], ["O", 0.1741, 0.3489, 0.6652], ["O", 0.8814, 0.114, 0.7785], ["Nb", 0.1389, 0.9723, 0.9337], ["O", 0.8177, 0.6406, 0.6649], ["O", 0.6265, 0.1676, 0.9037], ["O", 0.5597, 0.9327, 0.7944], ["Hf", 0.3752, 0.844, 0.9343], ["O", 0.0186, 0.0598, 0.7224], ["N", 0.9945, 0.983, 0.9598], ["Nb", 0.9505, 0.5028, 0.8161], ["O", 0.3226, 0.1668, 0.962], ["O", 0.1945, 0.8656, 0.6657], ["Hf", 0.1554, 0.9819, 0.8133], ["O", 0.5014, 0.9944, 0.9629], ["O", 0.3338, 0.6983, 0.7849], ["Hf", 0.5772, 0.7041, 0.7064], ["O", 0.3089, 0.9733, 0.9068], ["N", 0.011, 0.8289, 0.9072], ["O", 0.6203, 0.7393, 0.7557], ["O", 0.4775, 0.3204, 0.9036], ["N", 0.3541, 0.5109, 0.7171], ["Hf", 0.0949, 0.7513, 0.7527], ["N", 0.9306, 0.6131, 0.7874], ["O", 0.7573, 0.8571, 0.8049]]}, "definitions": "The barrier for holes is the channel's valence edge less the insulator's, and that for electrons is the insulator's conduction edge less the channel's. By our own rule, the glass's valence edge passes over one filled level for every 20 anions, which in oxides usually puts it 0.2 to 0.7 eV under the highest, and with nitrogen can put it further. Its conduction edge passes over up to as many empty levels that are spread over fewer than ten atoms.", "run_times": ["r²SCAN and HSE06 on the channel's crystal (8 atoms): 8 s on 16 vCPUs (Intel Xeon).", "melt, quench and vibrations of the glass with PET-MAD, 6 runs (105 atoms): 1,844 to 2,011 s each on 4 vCPUs (AMD EPYC).", "r²SCAN relaxation of the glass in the DFT code, 6 runs (105 atoms): 207 to 831 s each on 16 vCPUs (AMD EPYC, Intel Xeon).", "levels of the glass in the DFT code, once with HSE06 and twice with dielectric-dependent PBE0, 6 runs (105 atoms): 515 to 968 s each on 16 vCPUs (AMD EPYC, Intel Xeon).", "melt and quench of the insulator on the channel with PET-MAD, 10 runs (269 atoms): 664 to 19,338 s each on 16 vCPUs (AMD EPYC, Intel Xeon).", "r²SCAN relaxation of the stack in the DFT code, 10 runs (365 atoms): 257 to 823 s each on 16 vCPUs (AMD EPYC, Intel Xeon)."]}